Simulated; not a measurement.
{"formula": "C15H16N2", "space_group": "P-1", "property": "Bader charges", "method": {"name": "r²SCAN+rVV10, with Bader's analysis of the density", "program": "our DFT code", "known_error": "In our tests on over 100 crystals, our DFT code's and VASP's mean charges of an element differed by 0.01 e in the median, and by about 0.3 e at most, in perchlorates, where our DFT code's match a calculation with all the electrons."}, "notes": ["Sites are numbered by element in the order of the structure's list, and are given only where an element's atoms differ by 0.05 e or more.", "A Bader charge is not an oxidation state: in a salt it's usually smaller, and in an alloy it also counts how the atoms share the space.", "Our own script averages the atoms' charges, and gives any maximum of the density on a bond between two like atoms of a non-metal or metalloid to those atoms.", "The remaining notes are on the crystal's structure and ground state.", "In a crystal of molecules, the gap in r²SCAN+rVV10 was typically 35 to 45% narrower than by G₀W₀ in our tests."], "structure": {"cell": {"a": 5.883, "b": 9.888, "c": 10.137, "alpha": 86.43, "beta": 83.13, "gamma": 83.77}, "sites": [["C", "2i", 0.0094, 0.0685, 0.2874], ["C", "2i", 0.0594, 0.2009, 0.9119], ["C", "2i", 0.0859, 0.2487, 0.4712], ["C", "2i", 0.1043, 0.4287, 0.8146], ["C", "2i", 0.1234, 0.808, 0.5141], ["C", "2i", 0.1262, 0.5343, 0.1407], ["C", "2i", 0.1568, 0.8997, 0.6072], ["C", "2i", 0.1739, 0.7627, 0.0479], ["C", "2i", 0.1947, 0.2951, 0.8438], ["C", "2i", 0.2165, 0.1271, 0.2725], ["C", "2i", 0.2477, 0.5285, 0.7355], ["C", "2i", 0.2552, 0.217, 0.3669], ["C", "2i", 0.2639, 0.6279, 0.0738], ["C", "2i", 0.3052, 0.7714, 0.402], ["C", "2i", 0.4605, 0.8283, 0.8906], ["H", "2i", 0.0199, 1.0033, 0.7836], ["H", "2i", 0.1337, 0.0982, 0.9355], ["H", "2i", 0.1189, 0.3172, 0.5447], ["H", "2i", 0.1983, 0.43, 0.1599], ["H", "2i", 0.2451, 0.52, 0.6284], ["H", "2i", 0.2296, 0.7613, 0.3103], ["H", "2i", 0.1814, 0.6331, 0.7574], ["H", "2i", 0.3148, 0.9488, 0.5964], ["H", "2i", 0.4036, 0.6735, 0.4238], ["H", "2i", 0.3749, 0.264, 0.8131], ["H", "2i", 0.3534, 0.0102, 0.1111], ["H", "2i", 0.4181, 0.26, 0.3613], ["H", "2i", 0.4276, 0.5105, 0.7549], ["H", "2i", 0.4275, 0.8479, 0.384], ["H", "2i", 0.4454, 0.5987, 0.045], ["H", "2i", 0.4636, 0.731, 0.8448], ["N", "2i", 0.3117, 0.8628, 0.9901], ["N", "2i", 0.3795, 0.0913, 0.1645]], "relaxed_in": "r²SCAN+rVV10", "starting_structure": "a measured one from the Crystallography Open Database"}, "values": {"mean_charges_e": {"C": 0.11, "H": 0.07, "N": -1.36}, "charges_of_unlike_sites_e": {"C1": -0.02, "C2": -0.05, "C3": -0.03, "C4": -0.01, "C5": 0.0, "C6": -0.04, "C7": -0.03, "C8": 0.39, "C9": -0.05, "C10": 0.37, "C11": -0.02, "C12": -0.04, "C13": -0.06, "C14": -0.02, "C15": 1.26, "H1": 0.07, "H2": 0.07, "H3": 0.04, "H4": 0.03, "H5": 0.01, "H6": 0.04, "H7": 0.03, "H8": 0.04, "H9": 0.01, "H10": 0.05, "H11": 0.49, "H12": 0.05, "H13": 0.01, "H14": 0.02, "H15": 0.04, "H16": 0.07}, "mean_basin_volumes_Å3": {"C": 10.2, "H": 6.3, "N": 14.7}}, "ground_state": {"method": "r²SCAN+rVV10", "program": "our DFT code", "energy_above_hull_meV_per_atom": 139, "magnetic_order": "none"}, "notes_on_the_results": {"notes": ["The basins leave out 2% of the cell, where the density is under 0.001 electrons per bohr³.", "The remaining notes are on the crystal's structure and ground state.", "Its volume ends 9% smaller than in the measured structure from which it began. The calculation leaves out thermal and zero-point expansion."]}, "run_times": {"this_property": ["Our DFT code, r²SCAN+rVV10 single point with Bader charges (66 atoms, 72 k-points): 36 s on 16 vCPUs (AMD EPYC)."]}}